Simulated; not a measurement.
{"step": "cyclo[C(O)CCHCHCHCH]* → cyclo[C(O)CCCHCHCH]* + H*", "face": "Ir(100)", "about": "Part of a network of reactions for the thermal atomic layer deposition of Ir on itself. The slab was cut from the crystal at rev-vdW-DF2's lattice (a = 3.859 Å), and is 7.7 Å thick, with its lowest 60% of atoms held. In rev-vdW-DF2 its surface energy is 22% above that of the lowest face that was tried, (111). In rev-vdW-DF2's tests of this slab with Cl, CO and an adatom, a finer k-mesh than the energies' moved an energy of adsorption by up to 0.009 eV (0.5%), a wider cell (where the site was the same) by 0.02 eV (0.9%), and more held layers by 0.06 eV (3.3%), where the percentages are of those energies' mean size. This face is as it was cut. A real clean Ir(100) takes on a denser, nearly hexagonal top layer, which many adsorbates undo, and which wasn't calculated.", "method": "Plane-wave PAW DFT in our DFT code. rev-vdW-DF2 made the structures and vibrations, from starts that learned potentials proposed, and r²SCAN+rVV10, optB88-vdW and RPBE are single points on those structures. optB88-vdW is close kin to rev-vdW-DF2, so their agreement shows little, and RPBE has no dispersion, so it binds large fragments too weakly. A star marks what is adsorbed. Each fragment is alone in its cell on a clean face, where a film that grows is crowded and rough. Energies are electronic, with no zero-point energy unless they say so. The slab is Ir80, with its lowest 48 atoms held, in a cell of 1.19 nm² by 25 Å, with a dipole correction. Its k-mesh is 2×2 shifted for structures and 3×3 shifted for energies, which are extrapolated from a Gaussian smearing of 0.2 eV. Each energy had a search for lower electronic states. rev-vdW-DF2's also tested for a magnet, and the other methods have spin only where it found one. Wavenumbers are with the slab held still, so by the reduced mass the stretch of a bond to one of its atoms is too low, by up to about half where that atom is much the lighter. Reactants and products are each at their lowest found, and apart, from runs that aren't among those timed here. Atoms count as bonded within 1.22 times the sum of their covalent radii plus 0.1 Å, and hollows of different stacking aren't told apart.", "search": "The learned potential PET-MAD began 18 scans and 40 guesses with the bonds half made, and refined the lowest, which it also tried at 24 other places. Another learned potential climbed from 32 copies of the lowest tops. DFT tried 4 of the lowest paths, and a lower one may exist. Moves between sites and conformers are taken to be faster than the step. One calculator jumped between all these structures, which is the likely cause of any warning on its trajectory's energy.", "known_errors": ["Against 15 barriers of small molecules on Ru, Rh, Ir and NiAl, derived from measurements (three are those of functionals that match molecular beams, one of them RPBE), the mean absolute error was 0.41 eV (46% of the mean size) in rev-vdW-DF2, 0.50 (55%) in r²SCAN+rVV10, 0.35 (39%) in optB88-vdW and 0.16 (18%) in RPBE. On average rev-vdW-DF2 put the 7 from the gas 0.56 eV (77%) too low, the 5 splittings on the surface 0.29 eV (31%) too low and the 3 recombinations 0.28 eV (22%) too high. In rev-vdW-DF2, 29 differences between them of over 0.2 eV (0.87 on average) were 58% off, and 86% had the right sign. So rev-vdW-DF2 missed our pass mark (0.2 eV and 25%, with differences under 50% off and 85% right in sign). RPBE met it. Trends between faces are barely tested. No measured case had a halogen, a precursor or a large ligand, or was on Mo or a silicide.", "A random 162 steps were searched again on PET-MAD alone, about three times as hard and from another seed. In rev-vdW-DF2 its top was over 0.1 eV lower (about 14% of a typical barrier) in 24, and that much higher in 11. Only 10 of the lower ones were converged saddles that lead to the products, and those were at most 0.5 eV lower.", "As a test of the program alone, VASP made r²SCAN+rVV10 single points on the same structures for 1099 steps of smaller fragments without spin. Its barriers differed from our DFT code's by a mean 0.004 eV (0.6% of their mean size), and by at most 0.03."], "outcome": "The top is a saddle that was converged on DFT's forces, with a negative curvature along its mode. DFT relaxations from its two sides gave the structures before and after it. Those could stop at 0.05 eV/Å, so either may be a shelf and no true minimum.", "top_above_the_reactants_eV": {"rev-vdW-DF2": 0.56, "r²SCAN+rVV10": 0.61, "optB88-vdW": 0.54, "RPBE": 0.49, "range": "0.12 eV, 22% of their mean size (0.07 eV without RPBE)"}, "reaction_energy_eV": {"rev-vdW-DF2": -0.07, "r²SCAN+rVV10": -0.07, "optB88-vdW": -0.1, "RPBE": -0.15, "range": "0.08 eV, of values near zero (0.03 eV without RPBE)", "signs": "agree"}, "rates": {"about": "By transition-state theory, at kT/h over the highest in free energy of the top and the two sides, with no tunnelling, diffusion or count of equivalent paths. Where two fragments meet, a constant is per site, and is to be multiplied by both coverages. The adsorbate's atoms vibrate harmonically on a rigid slab, with imaginary modes and those under 50 cm⁻¹ raised to that, which understates the entropy of what is loosely bound.", "°C": [200, 300, 400], "forward": {"rev-vdW-DF2_zero_point_change_to_the_top_eV": -0.16, "rev-vdW-DF2_prefactor_over_the_top_at_300_°C_per_s": "1.7e+13", "log10_rate_constant_per_s": {"rev-vdW-DF2": [8.8, 9.7, 10.3], "r²SCAN+rVV10": [8.3, 9.2, 9.9], "optB88-vdW": [9.0, 9.9, 10.4], "RPBE": [9.6, 10.3, 10.8], "range": [1.3, 1.1, 0.9], "range_without_RPBE": [0.7, 0.7, 0.5]}}, "backward": {"rev-vdW-DF2_zero_point_change_to_the_top_eV": -0.01, "rev-vdW-DF2_prefactor_over_the_top_at_300_°C_per_s": "7.6e+12", "log10_rate_constant_per_s": {"rev-vdW-DF2": [6.2, 7.4, 8.3], "r²SCAN+rVV10": [5.7, 7.0, 7.9], "optB88-vdW": [6.1, 7.3, 8.2], "RPBE": [6.1, 7.3, 8.2], "range": [0.5, 0.4, 0.4], "range_without_RPBE": [0.5, 0.4, 0.4]}}}, "in_rev-vdW-DF2": {"apart": {"cyclo[C(O)CCHCHCHCH]*": "O to 1 Ir; C to 1 Ir (×5); C to 2 Ir", "H*": "H to 2 Ir", "cyclo[C(O)CCCHCHCH]*": "O to 1 Ir; C to 1 Ir (×2); C to 2 Ir (×2)"}, "along_the_path": {"before": {"eV_against_the_top_on_the_structures_mesh": -0.19, "parting_C4–H5_Å": 1.13, "bonded": "O to 1 Ir; C to 1 Ir (×2); C to 2 Ir (×2)"}, "top": {"eV_against_the_top_on_the_structures_mesh": 0.0, "parting_C4–H5_Å": 1.48, "bonded": "O to 1 Ir; C to 1 Ir (×2); C to 2 Ir (×2); H to 1 Ir"}, "after": {"eV_against_the_top_on_the_structures_mesh": -0.63, "parting_C4–H5_Å": 2.9, "bonded": "O to 1 Ir; C to 1 Ir (×2); C to 2 Ir (×2); H to 2 Ir"}}, "at_the_top": {"bonds_to_the_slab_Å": {"O1–Ir(s)": [2.13], "C2–Ir(s)": [2.2], "C3–Ir(s)": [2.0, 2.15], "C4–Ir(s)": [2.17, 2.21], "H5–Ir(s)": [1.68], "C6–Ir(s)": [2.27]}, "own_bonds_Å": {"O1–C2": 1.34, "C2–C3": 1.48, "C3–C4": 1.47, "C4–C6": 1.44, "C6–C8": 1.45, "C2–C10": 1.46, "C8–C10": 1.37}, "bader_charge_e": -0.67, "bader_charges_e": {"O1": -0.97, "C2": 0.56, "C3": -0.23, "C4": -0.19, "C6": -0.07, "C8": 0.01, "C10": -0.01}, "work_function_eV": {"clean": 5.81, "with_it": 5.14}, "d_band_centre_of_the_bonded_atoms_when_clean_eV": -2.02, "largest_move_of_a_slab_atom_Å": 0.17, "wavenumbers_cm-1": "761i 123 135 193 252 284 320 394 469 484 512 533 594 602 674 737 782 833 929 944 980 1015 1116 1158 1204 1238 1333 1385 1507 1869 3075 3085 3100", "structure_Å": "O1 0.00 0.00 2.02; C2 0.02 -1.34 2.05; C3 -1.01 -2.20 1.42; C4 -0.95 -3.66 1.54; H5 -2.23 -4.34 1.81; C6 0.08 -4.27 2.35; H7 -0.05 -5.29 2.71; C8 0.98 -3.39 3.07; H9 1.71 -3.85 3.73; C10 0.95 -2.02 2.94; H11 1.65 -1.39 3.50; Ir(s) 0.39 0.89 0.12; Ir(s) 0.53 -1.80 -0.03; Ir(s) -2.39 -1.74 0.05; Ir(s) 0.51 -4.55 0.14; Ir(s) -2.37 -4.53 0.15"}}, "run_times": ["a search for a fragment's poses with the learned potential PET-MAD (91 atoms): 891 s on 16 vCPUs (Intel Xeon).", "a search for a step's saddles with the learned potential PET-MAD (91 atoms): 1,004 s on 16 vCPUs (Intel Xeon).", "rev-vdW-DF2 search for a saddle and its ends in our DFT code, with the learned potential PET-MAD choosing the steps, 2 runs (91 atoms): 811 to 990 s each on 16 vCPUs (AMD EPYC).", "rev-vdW-DF2 relaxation of a slab in our DFT code (80 atoms): 58 s on 16 vCPUs (Intel Xeon).", "rev-vdW-DF2 single point on a slab in our DFT code, with a search for lower electronic states, 3 runs (80 to 91 atoms): 29 to 641 s each on 16 vCPUs (AMD EPYC).", "r²SCAN+rVV10 single point on a slab in our DFT code, with a search for lower electronic states, 2 runs (80 to 91 atoms): 193 to 242 s each on 16 vCPUs (AMD EPYC).", "optB88-vdW single point on a slab in our DFT code, with a search for lower electronic states, 2 runs (80 to 91 atoms): 49 to 105 s each on 16 vCPUs (AMD EPYC, Intel Xeon).", "RPBE single point on a slab in our DFT code, with a search for lower electronic states, 2 runs (80 to 91 atoms): 56 to 140 s each on 16 vCPUs (AMD EPYC, Intel Xeon).", "searches for saddles and their ends with a learned potential, and not DFT (91 atoms): 23 s on one shared H100.", "rev-vdW-DF2 force constants of an adsorbate by finite differences in our DFT code, 2 runs (91 atoms): 1,499 to 1,761 s each on 16 vCPUs (AMD EPYC, Intel Xeon)."]}